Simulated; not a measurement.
{"formula": "Pt2SnSb", "space_group": "Pmma", "property": "plasma frequency and Fermi velocity", "method": {"name": "r²SCAN", "program": "The DFT code and BoltzTraP2 26.3.1", "known_error": "In our tests on 28 metals, its plasma frequencies missed the measured ones by 13% in the median and were mostly too high, most of all in the magnets Fe and FeSn, at 1.7 and 2.6 times the measured."}, "notes": ["BoltzTraP2 interpolated the bands from 1428 irreducible k-points. The sums over the Fermi surface are at 300 K, without spin–orbit coupling. The plasma frequency is Drude's, unscreened. All electrons are taken to have one mean free path λ, which isn't calculated. Correlations that make electrons heavier are left out."], "structure": {"cell": {"a": 5.496, "b": 4.154, "c": 7.201}, "sites": [["Pt", "2a", 0, 0, 0], ["Pt", "2d", 0, 0.5, 0.5], ["Sn", "2e", 0.25, 0, 0.3351], ["Sb", "2f", 0.25, 0.5, 0.831]], "relaxed_in": "r²SCAN", "starting_structure": "a calculated one from the Open Quantum Materials Database"}, "values": {"plasma_frequency_eV": 6.09, "rms_fermi_velocity_1e5_m_per_s": 8.43, "resistivity_times_mean_free_path_1e-16_ohm_m2": 11.8, "lowest_plasma_frequency_eV": 5.75, "highest_plasma_frequency_eV": 6.41, "resistivity_times_mean_free_path_along_best_axis_1e-16_ohm_m2": 10.3, "resistivity_times_mean_free_path_along_worst_axis_1e-16_ohm_m2": 13.4}, "ground_state": {"method": "r²SCAN", "program": "dft", "energy_above_hull_meV_per_atom": 11, "magnetic_order": "none"}, "notes_on_the_results": {"notes": ["The plasma frequency is 6.41 eV along b, 6.08 along c and 5.75 along a, with a root mean square of 6.09. On their own k-mesh, these sums have 0.41 states per eV and atom at the Fermi level.", "The resistivity times λ is 10.3 × 10⁻¹⁶ Ω m² along b, 12.1 along c and 13.4 along a, with a harmonic mean of 11.8.", "The remaining notes are on the crystal's structure and ground state.", "The crystal lies 11 meV per atom above another structure of this formula, one from OQMD in space group P-6m2."]}, "run_times": {"this_property": ["r²SCAN single point with band energies (8 atoms, 280 k-points, bands at 90 k-points): 22 s on 4 vCPUs (AMD EPYC).", "r²SCAN single point with band energies, 6 runs (8 atoms, 280 k-points): from 8 s (bands at 220 k-points) to 39 s (bands at 1,428 k-points) on 16 vCPUs (AMD EPYC), summing to 1.8 min.", "BoltzTraP2, band interpolation and Boltzmann transport, 4 runs (8 atoms, 6 bands): from 11 s (220 irreducible k-points) to 24 s (1,428 irreducible k-points) on 4 vCPUs (AMD EPYC), summing to 66 s.", "Together these used 34 vCPU-minutes."]}}